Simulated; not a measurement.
{"formula": "Si2BAs", "space_group": "I-42d", "property": "elastic stiffness", "method": {"name": "r²SCAN, from the stresses under strains of about 1% with the atoms relaxed, at 0 K", "program": "dft", "known_error": "In our tests of r²SCAN on semiconductors and insulators without moments, the bulk modulus was typically 6% from the measured one (167 crystals), and the shear modulus 4%, mostly too high (57)."}, "notes": ["The constants are the independent ones, in Voigt's notation, with x along a and y in the plane of a and b.", "The first three moduli are a polycrystal's, as Hill's means of Reuss's and Voigt's bounds, and they give the sound speeds and the Debye temperature. The hydrostatic bulk modulus is a single crystal's, in the limit of zero pressure. The minimum conductivity is Cahill's estimate of what vibrations alone would carry in the same solid fully disordered, at high temperature, and isn't the crystal's.", "An elastically stable crystal can still have unstable vibrations."], "caution": "The crystal's structure or ground state is in some doubt; see the notes after the results.", "structure": {"cell": {"a": 5.085, "c": 10.043}, "sites": [["Si", "8d", 0.188, 0.25, 0.125], ["B", "4a", 0, 0, 0], ["As", "4b", 0, 0, 0.5]], "relaxed_in": "r²SCAN", "starting_structure": "a calculated one from the Alexandria database"}, "values": {"bulk_modulus_GPa": 113, "shear_modulus_GPa": 95.5, "young_modulus_GPa": 224, "poisson_ratio": 0.17, "elastically_stable": true, "elastic_constants_GPa": {"C11": 213, "C12": 63.4, "C13": 64.9, "C33": 208, "C44": 114, "C66": 113}, "density_g_per_cm3": 3.63, "hydrostatic_bulk_modulus_GPa": 113, "bulk_modulus_bounds_GPa": [113, 113], "shear_modulus_bounds_GPa": [93.3, 97.7], "universal_anisotropy_index": 0.24, "bulk_over_shear_modulus": 1.19, "young_moduli_along_x_y_z_GPa": [183, 183, 178], "linear_compressibilities_along_x_y_z_per_TPa": [2.91, 2.91, 2.99], "longitudinal_sound_speed_km_per_s": 8.14, "transverse_sound_speed_km_per_s": 5.13, "mean_sound_speed_km_per_s": 5.65, "debye_temperature_K": 664, "minimum_lattice_thermal_conductivity_W_per_m_K": 1.6}, "ground_state": {"method": "r²SCAN", "program": "dft", "energy_above_hull_meV_per_atom": 20, "magnetic_order": "none"}, "notes_on_the_results": {"notes": ["The remaining notes are on the crystal's structure and ground state.", "In r²SCAN, a gap as narrow as this crystal's is often half the real one, or less."]}, "run_times": {"this_property": ["r²SCAN relaxation in a fixed cell for the elastic constants, 4 runs (8 atoms, 13×13×13 k-mesh, 4 steps): 43 to 72 s each on 16 vCPUs (AMD EPYC), summing to 3.8 min."]}}